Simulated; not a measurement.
{"formula": "InTa(PO4)2(SO4)", "space_group": "Cc", "property": "point defect", "of": {"defect": "O vacancy", "site": ["O", "4a", 0.4443, 0.4489, 0.3622]}, "method": {"name": "DD-RSH-CAM supercell at one k-point, with the atoms held where r²SCAN left them after a search in PBEsol, and corrected for its size", "program": "VASP 6.6.1, with our DFT code for the band gap and the permittivities, and pydefect 0.10.1 for the correction", "known_error": "Seven anion vacancies' levels were 0.2 eV from measured ones on average."}, "notes": ["Only the nearest neighbours are listed, so longer bonds may be left out.", "The remaining notes are on the crystal's structure and ground state.", "In a wide-gap oxide of Ti, V, Nb, Ta, Mo or W, the gap in r²SCAN is typically 0 to 15% below the measured edge of absorption, by our tests."], "caution": "Some of these results are doubtful; see the notes after them.", "values": {"host_band_gap_eV": 7.56, "stable_charges": [2, 0], "further_charges_may_be_stable": true, "transition_levels": [{"charges": "+2/0", "above_valence_band_eV": 5.04, "below_conduction_band_eV": 2.53}]}, "structure": {"cell": {"a": 14.635, "b": 8.496, "c": 9.374, "beta": 121.42}, "sites": [["In", "4a", 0.0069, 0.2463, 0.0179], ["Ta", "4a", 0.2061, 0.2586, 0.6148], ["P", "4a", 0.1078, 0.4658, 0.8152], ["P", "4a", 0.4628, 0.3917, 0.8137], ["S", "4a", 0.2503, 0.0971, 0.3188], ["O", "4a", 0.0242, 0.4351, 0.1765], ["O", "4a", 0.0646, 0.3398, 0.8747], ["O", "4a", 0.0559, 0.1979, 0.4676], ["O", "4a", 0.1796, 0.2073, 0.1891], ["O", "4a", 0.1889, 0.4276, 0.4662], ["O", "4a", 0.1786, 0.3861, 0.7544], ["O", "4a", 0.2391, 0.1082, 0.4679], ["O", "4a", 0.2198, 0.0679, 0.7569], ["O", "4a", 0.3599, 0.122, 0.363], ["O", "4a", 0.3593, 0.2899, 0.7534], ["O", "4a", 0.4443, 0.4489, 0.3622], ["O", "4a", 0.4864, 0.4011, 0.6762]], "relaxed_in": "r²SCAN", "starting_structure": "a calculated one from the Materials Project"}, "ground_state": {"method": "r²SCAN", "program": "our DFT code", "energy_above_hull_meV_per_atom": 40, "magnetic_order": "none"}, "notes_on_the_results": {"notes": ["Charges from +2 to 0 were calculated, in a supercell of 102 atoms whose images lie 9.4 Å apart. There, at one mean-value k-point, away from Γ, VASP relaxed eight defect structures with PBEsol, and then, with r²SCAN, the best at each charge that the defect held. A relaxation stops, often at its first step in the second functional, once it is predicted to gain under 4 meV more in the first or 8 meV in the second, and that gain is counted. One that runs out of steps may have up to 50 meV left. The size correction (after Kumagai and Oba) uses a static permittivity of 7.8 to 9.2 by axis. Of three sites it is on the one that is lowest at a charge of +2, by 1.56 and 2.58 eV in PBEsol. Its other charges were started only there, and on another site its levels may differ. Of the twelve sites that O has, only three were calculated.", "VASP then ran DD-RSH-CAM on three of the defect's structures and on the perfect cell, with the atoms held. Those are the states that were stable in r²SCAN or might become so, and the hybrid hasn't tested any other charge. The valence-band top is the perfect cell's highest level, moved by r²SCAN's step from its k-point to the true top, and the gap of 7.6 eV is DD-RSH-CAM's by our DFT code. These values leave out spin–orbit coupling, which narrows the ground state's gap by 0.06 eV. DD-RSH-CAM's share of exact exchange falls from 100% at short range to 35% at long range, which is the inverse of the crystal's electronic permittivity, and is half way between at 0.4 Å. Where a band edge is made of d levels whose shell isn't full, DD-RSH-CAM's gap can be far too wide: by 1 to 3 eV in the monoxides from MnO to NiO (Liu et al., 2020, J. Phys.: Condens. Matter 32, 015502). In our tests it is 0.7 eV too wide in TiO₂, whose shell is empty, and in LiCoO₂, whose cobalt has no moment, it is 6.5 eV where HSE06 gives 4.2.", "As the Fermi level rises through the gap, the defect's charge goes from +2 to 0. (+2/0) lies 5.04 eV above the valence-band top and 2.53 eV below the conduction-band bottom. It takes more than one electron at once (negative U), and there the charge +1 lies 0.89 eV higher. No negative state was found to be stable in the gap.", "Counting from the valence-band top, the study from r²SCAN's energies, in HSE06's gap of 5.0 eV, has (+2/0) at 3.01 eV. That puts (+2/0) 2.03 eV below HSE06's conduction-band bottom.", "At a charge of +2, one P atom nearby moves 1.2 Å away from the site, and then has 4 O at 1.51 to 1.63 Å. At a charge of 0, its nearest P (at first 1.50 Å away) moves about 0.2 Å inwards.", "At a charge of +2, DD-RSH-CAM leaves a force of 1.1 eV/Å, net of any in the perfect cell, on an atom, so that state might gain up to some tenths of an eV by relaxing.", "At a charge of 0 at least one starting structure didn't settle, or rearranged the whole cell, and is left out. No run was made at a negative charge, since the search stops where PBEsol shows no level of the defect's own for more electrons, so such a state isn't ruled out.", "The remaining notes are on the crystal's structure and ground state.", "The crystal's relaxation moved far from the starting structure."]}, "run_times": {"this_property": ["Our DFT code, r²SCAN DFPT permittivity and Born charges with their ground state (34 atoms, 24 k-points, further k-points of its own for the field's response): 27 s on 16 vCPUs (Intel Xeon).", "Our DFT code, RPA@r²SCAN dielectric matrix at one q-point with its ground state (34 atoms, 1 k-point, 2,075 empty bands, 150 eV screening cutoff): 59 s on 16 vCPUs (Intel Xeon).", "Our DFT code, DD-RSH-CAM single point (34 atoms, 16 k-points): 4.0 min on 16 vCPUs (Intel Xeon).", "Our DFT code, DD-RSH-CAM's screened stand-in single point with band energies (34 atoms, 16 k-points, bands at 1 k-point): 3.9 min on 16 vCPUs (Intel Xeon).", "Our DFT code, r²SCAN single point (34 atoms, 24 k-points): 43 s on 4 vCPUs (Intel Xeon).", "Our DFT code, HSE06 single point with band energies (34 atoms, 16 k-points, bands at 1 k-point): 4.8 min on 16 vCPUs (Intel Xeon).", "Our DFT code, r²SCAN single point with band energies (34 atoms, 36 k-points, bands at 4 k-points): 12 s on 16 vCPUs (Intel Xeon).", "Our DFT code, r²SCAN DFPT Γ-point phonons, permittivity and Born charges with their ground state (34 atoms, 24 k-points, further k-points of its own for the field's response): 6.3 min on 16 vCPUs (Intel Xeon).", "pydefect, finite-size charge corrections, 10 runs: 2 to 3 s each on 4 vCPUs, summing to 25 s.", "Its runs, timed or not, include those on the perfect crystal, and the semilocal search for the defect's structures."]}}